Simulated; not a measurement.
{"fragment": "Me-amd", "formula": "C4H9N2", "abbreviations": {"Me-amd": "N,N'-dimethylacetamidinate, C4H9N2"}, "face": "NiSi₂(111)", "about": "Part of a network of reactions for the thermal atomic layer deposition of NiSi2 on itself. The slab was cut from the crystal at rev-vdW-DF2's lattice (a = 5.437 Å), and is 10.9 Å thick, with its lowest 50% of atoms held and Si outermost. In rev-vdW-DF2 it had the lowest surface energy of 18 endings of 9 low-index faces that aren't polar, each in its smallest cell, at chemical potentials midway between those of the film's equilibria with its two neighbouring solids. In rev-vdW-DF2's tests of this slab with Cl, CO and an adatom, a finer k-mesh than the energies' moved an energy of adsorption by up to 0.02 eV (2.5%), a wider cell (where the site was the same) by 0.009 eV (1.1%), and more held layers by 0.01 eV (1.2%), where the percentages are of those energies' mean size.", "method": "Plane-wave PAW DFT. rev-vdW-DF2 made the structures and vibrations, from starts that learned potentials proposed, and r²SCAN+rVV10, optB88-vdW and RPBE are single points on those structures. optB88-vdW is close kin to rev-vdW-DF2, so their agreement shows little, and RPBE has no dispersion, so it binds large fragments too weakly. A star marks what is adsorbed. Each fragment is alone in its cell on a clean face, where a film that grows is crowded and rough. Energies are electronic, with no zero-point energy unless they say so. The slab is Ni36Si72, with its lowest 54 atoms held, in a cell of 1.15 nm² by 27.5 Å, with a dipole correction. Its k-mesh is 2×2 shifted for structures and 3×3 shifted for energies, which are extrapolated from a Gaussian smearing of 0.2 eV. Each energy had a search for lower electronic states. rev-vdW-DF2's also tested for a magnet, and the other methods have spin only where it found one. Free molecules and solids were relaxed in rev-vdW-DF2 too, in cells and meshes of their own, and each method has one cutoff for them and the slab. Atoms count as bonded within 1.22 times the sum of their covalent radii plus 0.1 Å, and hollows of different stacking aren't told apart. Wavenumbers are with the slab held still, so by the reduced mass the stretch of a bond to one of its atoms is too low, by up to about half where that atom is much the lighter.", "search": "The learned potential PET-MAD relaxed 112 starts, which were made by docking it at random sites. It then tried 96 changes to the lowest. Another learned potential relaxed 144 more starts. DFT relaxed 2 of the proposed structures.", "known_errors": ["Against 9 binding energies of H, O and small molecules on Ru, Rh and Ir, derived from measurements, the mean absolute error was 0.33 eV (29% of the mean size) in rev-vdW-DF2, 0.49 (43%) in r²SCAN+rVV10, 0.33 (29%) in optB88-vdW and 0.29 (25%) in RPBE. In rev-vdW-DF2, all of them were too strong. RPBE's error is mostly that of NH₃ and two alkanes, which it binds too weakly or not at all. In rev-vdW-DF2, 7 differences between them of over 0.2 eV (0.61 on average) were 25% off, and 100% had the right sign. So rev-vdW-DF2 missed our pass mark (0.2 eV and 25%, with differences under 50% off and 85% right in sign). Trends between faces are barely tested. No measured case had a halogen, a precursor or a large ligand, or was on Mo or a compound.", "A random 75 early fragments were searched again, about three times as hard and from another seed. In rev-vdW-DF2 that found a state over 0.1 eV lower (3% of a mean formation energy) in 6 of them, by at most 0.8 eV. The larger ones among them had had about 50 to 65 starts on PET-MAD, where later ones have 112."], "first_starts_that_became_something_else_on_PET-MAD": {"cyclo[C(CH3)N(CH3)N(CH3)]*": 3}, "formation_energy_eV": {"reaction": "4 CH4(g) + 2 NH3(g) → Me-amd* + 6.5 H2(g)", "rev-vdW-DF2": 3.05, "r²SCAN+rVV10": 3.48, "optB88-vdW": 2.89, "RPBE": 4.9, "range": "2.01 eV, 56% of their mean size (0.59 eV without RPBE)", "signs": "agree"}, "in_rev-vdW-DF2": {"bonded": "N to 1 Si (×2)", "bonds_to_the_slab_Å": {"N5–Si(s)": [1.87], "N11–Si(s)": [1.87]}, "own_bonds_Å": {"C1–N5": 1.48, "N5–C6": 1.35, "C6–C7": 1.51, "C6–N11": 1.35, "N11–C12": 1.48}, "bader_charge_e": -0.84, "bader_charges_e": {"C1": 0.31, "N5": -1.35, "C6": 1.0, "C7": 0.02, "N11": -1.35, "C12": 0.31}, "work_function_eV": {"clean": 4.74, "with_it": 3.32}, "largest_move_of_a_slab_atom_Å": 0.2, "poses_and_their_eV_above_it_on_the_structures_mesh": [["N to 1 Si (×2)", 0.0], ["N to 1 Si (×2)", 0.02]], "structure_Å": "C1 0.00 0.00 2.67; H2 0.12 0.89 2.04; H3 0.99 -0.22 3.11; H4 -0.73 0.24 3.46; N5 -0.48 -1.10 1.81; C6 -1.00 -2.19 2.42; C7 -0.82 -2.30 3.92; H8 -1.65 -1.82 4.46; H9 -0.78 -3.35 4.23; H10 0.11 -1.81 4.23; N11 -1.69 -3.18 1.81; C12 -2.41 -4.15 2.67; H13 -2.97 -3.64 3.46; H14 -3.12 -4.69 2.04; H15 -1.73 -4.90 3.11; Si(s) -0.11 -0.71 0.03; Si(s) -1.84 -3.70 0.03"}, "run_times": ["a search for a fragment's poses with the learned potential PET-MAD (123 atoms): 999 s on 16 vCPUs (AMD EPYC).", "relaxations with a learned potential, and not DFT (123 atoms): 27 s on one shared H100.", "rev-vdW-DF2 relaxation of a slab, 3 runs (108 to 123 atoms): 33 to 118 s each on 16 vCPUs (AMD EPYC).", "rev-vdW-DF2 single point on a slab, with a search for lower electronic states, 3 runs (108 to 123 atoms): 26 to 465 s each on 16 vCPUs (AMD EPYC, Intel Xeon).", "r²SCAN+rVV10 single point on a slab, with a search for lower electronic states, 2 runs (108 to 123 atoms): 128 to 273 s each on 16 vCPUs (AMD EPYC, Intel Xeon).", "optB88-vdW single point on a slab, with a search for lower electronic states, 2 runs (108 to 123 atoms): 47 to 237 s each on 16 vCPUs (AMD EPYC, Intel Xeon).", "RPBE single point on a slab, with a search for lower electronic states, 2 runs (108 to 123 atoms): 45 to 73 s each on 16 vCPUs (AMD EPYC, Intel Xeon).", "rev-vdW-DF2 force constants of an adsorbate by finite differences in the DFT code, 3 runs (123 atoms): 766 to 1,580 s each on 16 vCPUs (Intel Xeon)."]}